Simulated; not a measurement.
{"formula": "KCa2(HPO4)(H2PO4)3·2H2O", "space_group": "P1", "property": "quasiparticle band gap", "method": {"name": "G₀W₀ from r²SCAN, without phonons or spin–orbit coupling", "program": "dft", "known_error": "In our tests on 11 crystals to which it gave over 7 eV, G₀W₀ from r²SCAN missed the measured band gap by 0.45 eV on average and by up to 0.9, and was too wide in all five oxides and too narrow in three of four fluorides."}, "notes": ["Excitons absorb light below this gap: by some tens of meV in a covalent semiconductor, by up to several tenths of an eV in an oxide, and by 1 to 4 eV where molecular ions or separate groups, such as NO₂⁻ or VO₄³⁻, hold them.", "The DFT code gives the quasiparticle levels, and our own scripts extrapolate them in plane waves and k-points and interpolate them onto a denser mesh of k-points.", "Coordinates of k are in the reciprocal axes of the conventional cell."], "caution": "Some of these results are doubtful; see the notes after them.", "structure": {"cell": {"a": 5.65, "b": 6.231, "c": 12.24, "alpha": 76.39, "beta": 84.56, "gamma": 65.21}, "sites": [["K", "1a", -0.0097, -0.0017, 0.0141], ["Ca", "1a", 0.5106, 0.6839, 0.5696], ["Ca", "1a", 0.513, 0.2771, 0.3705], ["H", "1a", 0.1303, 0.056, 0.2669], ["H", "1a", 0.1415, 0.3958, 0.6577], ["H", "1a", 0.2859, 0.3084, 0.1684], ["H", "1a", 0.4679, 0.0413, 0.1713], ["H", "1a", 0.4682, 0.0083, 0.9491], ["H", "1a", 0.486, 0.4714, 0.9648], ["H", "1a", 0.5412, 0.9192, 0.7639], ["H", "1a", 0.7862, 0.6779, 0.7738], ["H", "1a", 0.8747, 0.5687, 0.2787], ["H", "1a", 0.8881, 0.9171, 0.6717], ["H", "1a", 0.9564, 0.4946, 0.9875], ["P", "1a", 0.0083, 0.7701, 0.3708], ["P", "1a", 0.0139, 0.193, 0.5655], ["P", "1a", 0.3326, 0.3723, 0.8333], ["P", "1a", 0.6259, 0.6149, 0.1093], ["O", "1a", 0.0413, 0.5788, 0.2993], ["O", "1a", 0.048, 0.947, 0.6502], ["O", "1a", 0.0637, 0.5307, 0.8686], ["O", "1a", 0.2577, 0.6623, 0.4367], ["O", "1a", 0.2694, 0.1251, 0.5041], ["O", "1a", 0.3664, 0.1529, 0.2208], ["O", "1a", 0.3766, 0.4147, 0.7077], ["O", "1a", 0.3779, 0.0937, 0.8724], ["O", "1a", 0.4149, 0.5672, 0.0634], ["O", "1a", 0.5509, 0.3911, 0.8949], ["O", "1a", 0.5851, 0.8811, 0.0653], ["O", "1a", 0.6404, 0.5484, 0.237], ["O", "1a", 0.6618, 0.8097, 0.7185], ["O", "1a", 0.7534, 0.8393, 0.4327], ["O", "1a", 0.763, 0.3026, 0.5005], ["O", "1a", 0.9035, 0.4464, 0.0681], ["O", "1a", 0.9764, 0.0145, 0.2832], ["O", "1a", 0.9777, 0.3863, 0.6364]], "relaxed_in": "r²SCAN", "starting_structure": "a calculated one from the Materials Project"}, "values": {"band_gap_eV": 8.98, "gap_type": "indirect, but nearly direct", "valence_top_at": "zone-boundary point k = (0.5, 0.5, 0.5)", "conduction_bottom_at": "Γ", "least_direct_gap_eV": 9.03, "least_direct_gap_at": "Γ", "numerical_error_eV": 0.1, "quasiparticle_weight_at_valence_top": 0.81, "quasiparticle_weight_at_conduction_bottom": 0.88, "gap_between_the_same_states_in_r²SCAN_eV": 6.06, "gap_between_the_same_states_with_bare_exchange_eV": 15.6}, "ground_state": {"method": "r²SCAN", "program": "dft", "energy_above_hull_meV_per_atom": 1, "band_gap_eV": 6.06, "magnetic_order": "none"}, "notes_on_the_results": {"notes": ["Other k-points, in another valley or along a flat band, lie so near an edge in energy that whether the gap is direct is too close to tell. Taken at face value, the valence band is about as high at the zone-boundary point k = (0, 0.5, 0.5) as at the zone-boundary point k = (0.5, 0.5, 0.5).", "In r²SCAN the valence-band top is at the zone-boundary point k = (0, 0.5, 0.5), where G₀W₀'s band is too near its own top to tell which is higher.", "On 18 k-points, with the screening and the empty bands cut off at 100 eV, G₀W₀'s gap is an unconverged 8.32 eV. Extrapolating the mesh, from 6 and 18 points, changes that by 0.00 eV. Extrapolating the basis, by runs with harder PAW files and cutoffs of up to 260 eV on a coarser mesh, and by a remainder that is fitted to higher cutoffs in small cells, changes it by +0.67 eV. The numerical error is about ±0.10 eV, mostly from the basis.", "Leaving out phonons usually makes so wide a gap wider than the real one, but G₀W₀ itself can fall short here, and the two errors then partly cancel: against measured gaps with the phonons' narrowing removed, G₀W₀ from r²SCAN was 0.3 eV too narrow in MgO and 0.9 in LiF."]}, "run_times": {"this_property": ["G₀W₀@r²SCAN quasiparticle energies with their ground state, 3 runs (36 atoms): from 88 s (4 k-points, 947 bands, 100 eV screening cutoff) to 1.9 min (6 k-points, 947 bands, 100 eV screening cutoff) on 4 vCPUs (Intel Xeon), summing to 5.1 min.", "G₀W₀@r²SCAN quasiparticle energies with their ground state, 2 runs (36 atoms): 41 s (18 k-points, 947 bands, 100 eV screening cutoff) and 2.1 min (4 k-points, 3,703 bands, 260 eV screening cutoff) on 60 vCPUs (Intel Xeon).", "G₀W₀@r²SCAN quasiparticle energies with their ground state (36 atoms, 4 k-points, 1,914 bands, 165 eV screening cutoff): 84 s on 16 vCPUs (Intel Xeon).", "r²SCAN single point with band energies (36 atoms, 30 k-points, bands at 9 k-points): 19 s on 16 vCPUs (Intel Xeon).", "Together these used 3.6 vCPU-hours."]}}